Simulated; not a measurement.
{"formula": "Nb4ZnC2As", "space_group": "P-6m2", "property": "electric field gradients and quadrupole couplings", "method": {"name": "r²SCAN", "program": "dft", "known_error": "In our tests on 74 crystals, 83 quadrupole couplings of various elements lay typically 10% from the measured ones, and within 25% four times in five, though small ones can be far off."}, "notes": ["The gradients are for atoms at rest. Vzz is the tensor's principal value of largest size. A coupling is the size of eQVzz/h, for the isotope's tabulated quadrupole moment Q (Stone, IAEA, INDC(NDS)-0833, 2021). A site's number counts its element's sites in the structure's order.", "At Nb1, Nb2, Zn and C, a coarser mesh of k-points may change the gradient by up to a quarter, or by 0.04 × 10²¹ V/m² where it is small."], "structure": {"cell": {"a": 3.25, "c": 12.641}, "sites": [["Nb", "2g", 0, 0, 0.3533], ["Nb", "2h", "1/3", "2/3", 0.1692], ["Zn", "1a", 0, 0, 0], ["C", "2i", "2/3", "1/3", 0.2568], ["As", "1d", "1/3", "2/3", 0.5]], "relaxed_in": "r²SCAN", "starting_structure": "a calculated one from the Open Quantum Materials Database"}, "values": {"sites": {"Nb1": {"Vzz_1e21_V_per_m2": -0.31, "asymmetry": 0.0, "isotope": "93Nb", "quadrupole_coupling_size_MHz": 2.42, "highest_NQR_line_MHz": 0.403}, "Nb2": {"Vzz_1e21_V_per_m2": 2.8, "asymmetry": 0.0, "isotope": "93Nb", "quadrupole_coupling_size_MHz": 21.7, "highest_NQR_line_MHz": 3.61}, "Zn": {"Vzz_1e21_V_per_m2": -8.17, "asymmetry": 0.0, "isotope": "67Zn", "quadrupole_coupling_size_MHz": 24.1, "highest_NQR_line_MHz": 7.23}, "C": {"Vzz_1e21_V_per_m2": 0.16, "asymmetry": 0.0}, "As": {"Vzz_1e21_V_per_m2": -3.74, "asymmetry": 0.0, "Vzz_axis": "along c", "isotope": "75As", "quadrupole_coupling_size_MHz": 28.1, "highest_NQR_line_MHz": 14.1}}}, "ground_state": {"method": "r²SCAN", "program": "dft", "energy_above_hull_meV_per_atom": 60, "magnetic_order": "none"}, "notes_on_the_results": {"notes": ["By Löwdin's projections, As's p orbital along the axis of Vzz holds 1.28 electrons, and the two across it 1.19 each on average. These counts move charge from anions to cations, so they compare only between sites with like neighbours, and to about 0.03 electron. In our tests an imbalance of under 0.2 electron followed the gradient poorly."]}, "run_times": {"this_property": ["r²SCAN single point with electric field gradients (8 atoms, 4,375 k-points): 16 s on 16 vCPUs (AMD EPYC).", "r²SCAN single point with electric field gradients (8 atoms, 2,000 k-points): 25 s on 4 vCPUs (AMD EPYC).", "r²SCAN single point (8 atoms, 900 k-points): 17 s on 4 vCPUs (AMD EPYC).", "Together these used 7.1 vCPU-minutes."]}}